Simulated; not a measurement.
{"formula": "K6NpO6", "space_group": "R-3", "property": "Bader charges", "method": {"name": "r²SCAN+U (U = 1 eV on Np), with Bader's analysis of the density", "program": "our DFT code", "known_error": "In our tests on over 100 crystals, our DFT code's and VASP's mean charges of an element differed by 0.01 e in the median, and by about 0.3 e at most, in perchlorates, where our DFT code's match a calculation with all the electrons."}, "notes": ["A Bader charge is not an oxidation state: in a salt it's usually smaller, and in an alloy it also counts how the atoms share the space.", "Our own script averages the atoms' charges, and gives any maximum of the density on a bond between two like atoms of a non-metal or metalloid to those atoms.", "The values leave out spin–orbit coupling.", "The remaining notes are on the crystal's structure and ground state.", "The ground state's moments on neptunium are the spins alone, without the orbital moments that spin–orbit coupling brings. The real moments on neptunium, and their order, may be quite different, or they may vanish.", "With spin–orbit coupling a gap in r²SCAN+U is usually too narrow, so it needn't be nearer the real one than the gap without.", "r²SCAN+U can choose the wrong magnetic order, or give one to a crystal that really has none."], "caution": "The crystal's structure or ground state is in some doubt; see the notes after the results.", "values": {"mean_charges_e": {"K": 0.81, "Np": 2.74, "O": -1.27}, "mean_basin_volumes_Å3": {"K": 20.0, "Np": 14.4, "O": 17.3}}, "structure": {"cell": {"a": 10.172, "c": 8.166}, "sites": [["K", "18f", 0.0476, 0.2601, 0.6626], ["Np", "3a", 0, 0, 0], ["O", "18f", 0.037, 0.1842, 0.1485]], "relaxed_in": "r²SCAN+U (U = 1 eV on Np)", "starting_structure": "a guess, made by putting other elements into another crystal's structure, and relaxing or resizing it with learned potentials"}, "ground_state": {"method": "r²SCAN+U", "program": "our DFT code", "energy_above_hull_meV_per_atom": 0, "magnetic_order": "ferromagnetic", "kind_of_order_is_decided_in_this_method": false}, "notes_on_the_results": {"notes": ["The basins leave out 2% of the cell, where the density is under 0.001 electrons per bohr³.", "The remaining notes are on the crystal's structure and ground state.", "The magnetic order is undecided, since the lowest states are too close to rank with confidence."]}, "run_times": {"this_property": ["Our DFT code, r²SCAN+U single point with Bader charges (13 atoms, 6×6×6 k-mesh, spin-polarised): 23 s on 16 vCPUs (Intel Xeon)."]}}